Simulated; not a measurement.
{"material": "amorphous Sn₆₀In₂₆Ga₁₄ oxide", "nominal_atomic_percent": {"Ga": 5.0, "In": 9.29, "O": 64.29, "Sn": 21.43}, "how_its_cells_were_made": "The learned potential PET-MAD-S 1.6 cooled 6 melts of about 98 atoms (starting temperature 3400 to 3700 K) at 76 to 81 K/ps, with its pressure corrected to DFT's, to 45% of their starting temperature, and then to 300 K in a few ps. VASP, in r²SCAN+rVV10 without spin, then relaxed each glass's atoms and volume at 0 K. Springs kept the hot anions from pairing. So fast a quench leaves more disorder than a real glass has, and the composition may really crystallise or unmix.", "cell": "Number 5 of 6. One cell's values scatter about the glass's.", "atoms_in_the_cell": {"Ga": 5, "In": 9, "O": 63, "Sn": 21}, "structure": {"method": "A learned potential's quench, last relaxed in r²SCAN+rVV10 by our DFT code.", "cubic_cell_side_angstrom": 10.656, "positions_angstrom": {"Ga": [[0.62, 6.83, 9.87], [9.09, 0.11, 9.45], [5.76, 3.76, 8.15], [8.53, 7.29, 7.54], [5.22, 7.43, 2.71]], "In": [[1.78, 3.75, 3.27], [9.49, 5.82, 2.49], [1.94, 0.2, 3.98], [3.9, 9.43, 0.39], [0.28, 6.31, 5.82], [7.67, 1.1, 6.57], [7.08, 5.57, 5.4], [4.67, 9.06, 5.72], [3.71, 5.93, 5.39]], "O": [[5.81, 4.55, 3.96], [2.01, 5.56, 10.01], [9.18, 9.48, 2.79], [10.3, 0.17, 7.99], [5.53, 10.64, 6.94], [4.35, 4.59, 9.21], [3.89, 7.49, 10.15], [7.83, 10.3, 8.15], [2.21, 10.62, 0.4], [0.99, 2.89, 1.48], [1.44, 2.93, 7.26], [8.02, 10.35, 4.98], [8.44, 7.18, 1.16], [4.07, 2.78, 7.12], [1.3, 8.24, 8.78], [4.56, 0.91, 0.8], [8.74, 4.48, 0.98], [9.85, 7.15, 4.1], [5.64, 1.93, 9.08], [9.53, 6.22, 9.46], [0.53, 5.27, 7.69], [6.66, 2.88, 6.6], [3.17, 1.54, 2.81], [3.26, 4.01, 4.74], [1.97, 6.84, 4.65], [0.28, 4.53, 4.78], [7.42, 7.64, 5.96], [4.22, 9.86, 9.02], [0.32, 0.59, 2.47], [6.95, 8.11, 3.06], [10.59, 3.4, 9.66], [5.11, 7.9, 7.45], [1.07, 2.06, 4.46], [4.0, 10.58, 4.56], [0.88, 5.49, 2.3], [5.86, 6.16, 0.91], [8.96, 2.04, 5.07], [4.7, 9.19, 2.24], [3.59, 6.63, 2.12], [0.01, 0.95, 10.44], [7.37, 7.54, 8.95], [5.96, 1.94, 3.98], [8.79, 2.17, 2.44], [2.68, 8.73, 6.54], [2.66, 2.36, 9.51], [9.3, 9.52, 0.14], [1.8, 9.15, 2.7], [10.06, 8.06, 6.79], [6.88, 0.3, 2.01], [6.26, 3.14, 1.19], [2.92, 6.05, 7.31], [3.43, 3.9, 1.42], [8.73, 5.56, 6.79], [6.43, 9.69, 10.51], [9.42, 2.65, 7.45], [0.33, 10.2, 5.19], [5.39, 4.99, 6.53], [4.95, 7.34, 4.56], [0.76, 7.78, 0.83], [2.16, 0.4, 7.73], [8.28, 1.65, 10.23], [7.38, 4.52, 9.05], [8.3, 4.78, 3.81]], "Sn": [[0.49, 9.81, 1.11], [4.06, 1.03, 8.08], [2.77, 2.04, 0.88], [6.42, 1.43, 0.22], [2.4, 4.4, 8.35], [1.74, 7.21, 2.7], [7.71, 9.11, 1.39], [4.98, 0.5, 2.88], [3.24, 7.8, 8.28], [8.44, 8.48, 4.46], [9.8, 2.67, 0.73], [7.16, 3.41, 2.89], [9.41, 4.44, 8.37], [5.02, 3.2, 5.33], [9.46, 0.66, 3.74], [10.62, 2.93, 5.82], [3.95, 5.52, 0.36], [0.85, 9.51, 7.03], [6.2, 9.2, 8.55], [7.61, 5.95, 10.49], [0.85, 1.67, 8.73]]}}, "density": {"method": "The volume that VASP's r²SCAN+rVV10 gave after the learned potential's quench.", "known_error": "It was 4% from the measured density (root mean square) in 45 oxide glasses and dense films.", "g_per_cm3": 6.7}, "thermal_conductivity": {"method": "Calculated by the harmonic theory of Allen and Feldman, in r²SCAN+rVV10 without spin, by our plane-wave PAW DFT code. That relaxed the cell's atoms again at its volume, to 0.003 eV/Å, and found its force constants by perturbation theory, at 500 eV and Γ. They were interpolated to 4×4×4 wavevectors, with the long-ranged forces of the Born charges. A mode's diffusivity sums its couplings to the others by the heat flux, and we gave that sum's delta function a Gaussian's standard deviation of 1.1 meV, which is four spacings of the lower half of the modes. The modes have Bose–Einstein statistics, and the structure is frozen at every temperature. Anharmonicity, the long free paths of sound waves, any electrons' heat and a film's interfaces are left out.", "known_error": "It usually reads low, and it failed its check on films. For about 55 bulk oxide glasses at room temperature, it gave a median 0.8 of the measured value, and 0.65 to 1.1 for eight in ten. About a quarter of those were measured as diffusivities, which we multiplied by our own heat capacities. For 19 oxide and nitride films the median was 0.8 too, but that range was 0.5 to 1.6, and it predicted the changes between one laboratory's films no better than assuming none. In–Zn and In–Ga–Zn oxides read 0.45 to 0.75, and no oxide of Hf or Zr could be checked. Other temperatures are nearly unchecked, and the cold values can be much lower still, as Si₃N₄'s was at 100 K.", "at_300_k_w_per_m_k": 0.834, "along_x_y_and_z_at_300_k_w_per_m_k": [0.806, 0.842, 0.855], "by_temperature_w_per_m_k": {"100 K": 0.447, "150 K": 0.596, "200 K": 0.704, "250 K": 0.78, "300 K": 0.834, "400 K": 0.901, "500 K": 0.938, "600 K": 0.96}}, "dielectric_response": {"method": "Perturbation theory in r²SCAN+rVV10 by our DFT code, on a shifted 2×2×2 mesh, with the ions' part from the harmonic modes at Γ. One soft mode can dominate that part in a cell.", "known_error": "These weren't themselves checked against measurements. In 356 oxide cells both constants were a median 2% above those of a method in VASP, whose static constant erred by about 25% against measured oxides. That one was 1.6 to 1.8 times too high for five of nine films with much La or Zr, and only 0.4 to 0.6 of the four highest measured constants, those of Nb₂O₅, SrTa₂O₆, LaLuO₃ and a bismuth borate.", "electronic_dielectric_constant": 4.39, "static_dielectric_constant": 17.7, "mean_born_charges_e": {"Ga": 3.18, "In": 3.36, "O": -2.1, "Sn": 4.1}}, "run_times": ["r²SCAN+rVV10 relaxation, perturbation theory with a field and Allen–Feldman sums in our DFT code (98 atoms): 634 s on 16 vCPUs (AMD EPYC)."]}